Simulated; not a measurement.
{"formula": "LaAgAu4Ga2", "space_group": "R-3m", "property": "orbital make-up of the electronic states", "method": {"name": "r²SCAN, with Löwdin's projections of the states", "program": "our DFT code", "known_error": "In our tests on 61 crystals, our DFT code and VASP agreed within 0.05 eV on a centre and 1 point on a share nine times in ten, but another choice of orbitals often changes a share by 10 to 60% of itself, and typically moves a centre by 0.1 eV, or by 0.3 for an early metal's d and 0.7 for a metal's p."}, "notes": ["Our DFT code projects the states on free atoms' orbitals, made orthogonal by Löwdin's method, and our own script averages over energy, so counts and shares are approximate.", "A shell's centre is the mean energy of the middle 80% of its filled states, over all its element's atoms, and its marks are the means around their 10% and 90% points. Its count includes its share of the bonds, so a formally empty shell has one too.", "Energies are from the Fermi level, and states are counted down to −12 eV, or −17 for La 5d, Ga 4s and Ga 4p. A shell may have gaps between its marks, so its centre is a mean and needn't be a level. Weight in a distant band can pull a mark far out, and the centre too.", "Densities of states are of both spins, and are converged to about 5%, except beside narrow peaks and in dips. Those at the Fermi level are averaged over about 0.1 eV, so beside a steep edge they take in its tail.", "The rest of the states lies in shells that aren't named, such as most elements' outer s, or in no orbital, as between the atoms. Most metals' empty p shells aren't projected on, so their neighbours' counts and shares take in part of that weight.", "The d shell of La is wide enough to take in part of the neighbours' states, so its weight in the filled states and at the Fermi level can be too high.", "The f shell of La is empty in the free atom, so its count is mixed in from other states, and its weight in the filled states and at the Fermi level depends much on the projection.", "These states are calculated without spin–orbit coupling, which would split Au 5d."], "structure": {"cell": {"a": 4.444, "c": 28.209}, "sites": [["La", "3a", 0, 0, 0], ["Ag", "3b", 0, 0, 0.5], ["Au", "6c", 0, 0, 0.1261], ["Au", "6c", 0, 0, 0.3974], ["Ga", "6c", 0, 0, 0.2405]], "relaxed_in": "r²SCAN", "starting_structure": "a calculated one from the Alexandria database"}, "values": {"filled_shells": {"La 5d": {"electrons_per_atom": 2.0, "centre_eV": -2.65, "lower_mark_eV": -6.3, "upper_mark_eV": -0.4}, "La 4f": {"electrons_per_atom": 0.2, "centre_eV": -2.13, "lower_mark_eV": -5.3, "upper_mark_eV": -0.2}, "Ag 4d": {"electrons_per_atom": 9.8, "centre_eV": -4.7, "lower_mark_eV": -6.2, "upper_mark_eV": -3.3}, "Au 5d": {"electrons_per_atom": 9.6, "centre_eV": -4.76, "lower_mark_eV": -6.1, "upper_mark_eV": -3.4}, "Ga 4s": {"electrons_per_atom": 1.4, "centre_eV": -6.41, "lower_mark_eV": -9.0, "upper_mark_eV": -1.1}, "Ga 4p": {"electrons_per_atom": 2.4, "centre_eV": -3.52, "lower_mark_eV": -6.7, "upper_mark_eV": -0.4}}, "states_at_the_fermi_level_per_eV_per_atom": 0.32, "mean_states_per_eV_per_atom_in_ranges_from_the_fermi_level": {"−1.5 to 0 eV": 0.39, "−0.3 to 0 eV": 0.4, "0 to 0.3 eV": 0.31, "0 to 1.5 eV": 0.38}, "shares_at_the_fermi_level_percent": {"Ga 4p": 35, "La 5d": 18, "Au 5d": 12, "Ga 4s": 7, "La 4f": 3, "Ag 4d": 1, "the rest": 23}, "states_at_the_fermi_level_per_eV_per_atom_of_its_element": {"La 5d": 0.46, "La 4f": 0.077, "Ag 4d": 0.038, "Au 5d": 0.075, "Ga 4s": 0.095, "Ga 4p": 0.45}}, "ground_state": {"method": "r²SCAN", "program": "our DFT code", "energy_above_hull_meV_per_atom": 96, "magnetic_order": "none"}, "notes_on_the_results": {"notes": ["Within 1.5 eV of the Fermi level the density of states, per eV and atom and averaged over about 0.1 eV, is highest (0.49) at −0.95 eV. Within 1.5 eV of the Fermi level it is lowest (0.30) at +0.10 eV."]}, "run_times": {"this_property": ["Our DFT code, r²SCAN single point with density of states (8 atoms, 9×9×9 k-mesh, 17×17×17 k-mesh for the density of states): 29 s on 16 vCPUs (AMD EPYC)."]}}